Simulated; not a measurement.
{"formula": "BaGaSb", "space_group": "P3m1", "property": "phonon spectrum", "method": {"name": "harmonic phonons by finite displacements in r²SCAN+rVV10", "program": "The DFT code for the forces and phonopy 4.13 for the interpolation, with our own scripts for the force constants and sums", "known_error": "In our tests of r²SCAN on insulators without moments, the highest optical frequency at Γ, without any longitudinal shift, was typically 1.3% from the measured one (91 crystals) and the entropy at 298 K 1.2% (62), with nine in ten within about 6 and 4%, but one soft polar mode was 30% too low."}, "notes": ["The force constants are from frozen waves at 4 distinct wavevectors, on a superlattice that is at least 9 Å across.", "The LO–TO splitting is from Born charges and ε∞ found by perturbation theory with r²SCAN.", "The optical frequencies at Γ are without the shift of the longitudinal modes.", "On a superlattice under 10 Å across the displacements may be off by 5% or more, since it has few of the long waves on which they rest.", "The sums over the modes are given whether or not the crystal survives to each temperature, and leave out anharmonicity and thermal expansion.", "An instability between the calculated wavevectors could be missed, as could a weak one to a uniform strain.", "The Debye temperature is that of a Debye spectrum with the same mean frequency, and can lie far from the usual one, which rests on the sound waves.", "The dispersion's lines are in the reciprocal axes of the conventional cell, and run from Γ up to the wave that doubles the primitive cell. A point with * is interpolated, which is least sure for the lowest branches, and can make a real mode imaginary. At ζ = 0 the longitudinal modes have their shift for that direction. On a superlattice under 10 Å across, a low mode with * can be off by half or more, as one was in our test of HfVGe.", "The values leave out spin–orbit coupling."], "caution": "The crystal's structure or ground state is in some doubt; see the notes after the results.", "structure": {"cell": {"a": 4.557, "c": 5.302}, "sites": [["Ba", "1a", 0, 0, 0], ["Ga", "1b", "1/3", "2/3", 0.3628], ["Sb", "1c", "2/3", "1/3", 0.5585]], "relaxed_in": "r²SCAN+rVV10", "starting_structure": "a calculated one from the Alexandria database"}, "values": {"has_imaginary_modes": false, "highest_frequency_cm-1": 174, "optical_frequencies_at_gamma_cm-1": [99, 99, 108, 155, 166, 166], "highest_longitudinal_frequency_at_gamma_cm-1": 174, "frequencies_at_zone_boundary_cm-1": {"L": [48, 50, 79, 95, 102, 113, 151, 153, 169], "M": [60, 72, 77, 82, 90, 115, 151, 157, 170], "A": [63, 63, 75, 75, 81, 96, 157, 171, 171]}, "dispersion_cm-1": {"(ζ, 0, 0)": {"ζ = 0": [0, 0, 0, 99, 107, 108, 155, 166, 174], "ζ = 1/8*": [21, 22, 40, 98, 100, 108, 155, 165, 174], "ζ = 1/4*": [43, 43, 73, 87, 95, 105, 155, 162, 172], "ζ = 3/8*": [61, 63, 69, 89, 97, 104, 154, 158, 170], "ζ = 1/2": [60, 72, 77, 82, 90, 115, 151, 157, 170]}, "(ζ, ζ, 0)": {"ζ = 0": [0, 0, 0, 99, 107, 108, 155, 166, 174], "ζ = 1/6*": [35, 63, 78, 83, 92, 108, 155, 161, 171], "ζ = 1/4*": [44, 63, 72, 94, 108, 110, 152, 158, 165], "ζ = 1/3*": [42, 60, 64, 111, 111, 115, 148, 156, 161], "ζ = 1/2": [60, 72, 77, 82, 90, 115, 151, 157, 170]}, "(0, 0, ζ)": {"ζ = 0": [0, 0, 0, 99, 99, 125, 155, 166, 166], "ζ = 1/8*": [19, 19, 25, 97, 97, 123, 155, 167, 167], "ζ = 1/4*": [37, 37, 48, 91, 91, 116, 156, 168, 168], "ζ = 3/8*": [53, 53, 69, 82, 82, 106, 157, 170, 170], "ζ = 1/2": [63, 63, 75, 75, 81, 96, 157, 171, 171]}}, "density_of_states": {"bin_width_cm-1": 10, "percent_of_modes": [0, 0, 1, 2, 6, 7, 10, 8, 7, 10, 13, 4, 0, 0, 1, 17, 12, 4]}, "mean_frequency_cm-1": 106, "mean_frequency_by_element_cm-1": {"Ba": 85, "Ga": 135, "Sb": 99}, "debye_temperature_of_the_mean_frequency_K": 203, "widest_gap_cm-1": 23, "branch_groups": [{"branches": 6, "range_cm-1": [0, 125], "kinetic_energy_percent": {"Ba": 46, "Sb": 40, "Ga": 14}}, {"branches": 3, "range_cm-1": [148, 174], "kinetic_energy_percent": {"Ga": 72, "Sb": 19}}], "zero_point_energy_meV_per_atom": 19.7, "vibrational_free_energy_meV_per_atom": {"50 K": 18, "100 K": 11, "200 K": -17, "298 K": -58, "600 K": -227, "1000 K": -510}, "vibrational_entropy_J_per_K_mol_atoms": {"50 K": 7.6, "100 K": 19.3, "200 K": 34.7, "298 K": 44.3, "600 K": 61.5, "1000 K": 74.2}, "isochoric_heat_capacity_J_per_K_mol_atoms": {"50 K": 12.8, "100 K": 20.3, "200 K": 23.6, "298 K": 24.3, "600 K": 24.8, "1000 K": 24.9}, "isochoric_specific_heat_at_298_K_J_per_g_K": 0.222, "mean_on_site_force_constant_N_per_m": {"Ba": 66, "Ga": 82, "Sb": 80}, "rms_displacement_along_one_axis_at_298_K_Å": {"Ba": 0.11, "Ga": 0.11, "Sb": 0.106}, "rms_displacement_along_one_axis_at_0_K_Å": {"Ba": 0.041, "Ga": 0.047, "Sb": 0.041}, "rms_displacement_by_axis_at_298_K_Å": {"Ba": {"c": 0.113, "perpendicular to c": 0.108}, "Ga": {"c": 0.112, "perpendicular to c": 0.109}, "Sb": {"c": 0.116, "perpendicular to c": 0.1}}}, "ground_state": {"method": "r²SCAN+rVV10", "program": "dft", "energy_above_hull_meV_per_atom": 60, "magnetic_order": "none"}, "notes_on_the_results": {"notes": ["The zone's boundary is listed only where a wave doubles the cell. The softest mode there has 47% of its kinetic energy on Ba, 31% on Sb and 22% on Ga, and moves the atoms mostly perpendicular to c.", "The remaining notes are on the crystal's structure and ground state.", "In r²SCAN+rVV10, a gap as narrow as this crystal's is often half the real one, or less."]}, "run_times": {"this_property": ["r²SCAN+rVV10 single point (3 atoms, 800 k-points): 13 s on 4 vCPUs (AMD EPYC).", "r²SCAN+rVV10 single point, 21 runs: from 7 s (3 atoms, 800 k-points) to 20 s (6 atoms, 400 k-points) on 16 vCPUs (AMD EPYC), summing to 5.3 min.", "r²SCAN DFPT permittivity and Born charges with their ground state (3 atoms, 448 k-points, further k-points of its own for the field's response): 67 s on 4 vCPUs (AMD EPYC).", "phonopy, phonon spectrum and thermal properties from given force constants (3 atoms): 2 s on 4 vCPUs (AMD EPYC).", "phonopy, phonon density of states from given force constants (3 atoms): 2 s on 4 vCPUs (AMD EPYC).", "phonopy, phonon dispersion from given force constants (3 atoms): 1 s on 4 vCPUs (AMD EPYC).", "Together these used 91 vCPU-minutes."]}}